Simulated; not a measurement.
{"formula": "BaPd2Zn5", "space_group": "Immm", "property": "optical response and colour of a metal", "method": {"name": "r²SCAN", "program": "dft", "known_error": "In our tests on 21 metals, its reflectance near 633 nm missed the measured one by 4 percentage points in the median, but by 19 to 28 in copper, TiN and AuAl₂, and in an earlier test by 38 in VN."}, "notes": ["The spectrum is that of independent particles, without local fields or spin–orbit coupling. The free electrons' damping isn't calculated, but taken as 0.1 eV. The transitions between bands are smeared by 0.1 eV, and their lifetimes, which would smooth peaks and dips, are left out.", "A reflectance is a flat surface's at normal incidence, and the colour is that of its mirror reflection in daylight. They and ε are means over polarisations. The film is free-standing and has that mean ε, and the sunlight is AM1.5G. The sphere is far smaller than the wavelength, and a value for a range is a mean over photon energy.", "The lowest plasmon is taken as the first energy at which ε₁ rises through zero with an ε₂ under 2, or under 5 if that zero is sharp. The strongest peak of energy loss can lie far higher. Over 8 eV ε₁ often grazes zero, so the plasmon can be many eV wide, and another zero could have counted. Its energy hasn't been tested against measurement."], "structure": {"cell": {"a": 4.165, "b": 7.33, "c": 10.154}, "sites": [["Ba", "2a", 0, 0, 0], ["Pd", "4j", 0.5, 0, 0.2582], ["Zn", "2d", 0.5, 0, 0.5], ["Zn", "8l", 0, 0.1799, 0.3449]], "relaxed_in": "r²SCAN", "starting_structure": "a calculated one from the Alexandria database"}, "values": {"unscreened_plasma_energy_of_free_electrons_eV": 4.97, "least_unscreened_plasma_energy_over_polarisations_eV": 4.31, "polarisation_of_plasmon_and_onset": "along a", "lowest_plasmon_eV": 10.64, "interband_onset_eV": null, "reflectance_percent": {"450 nm": 67, "550 nm": 76, "633 nm": 80, "650 nm": 80}, "permittivity_at_633_nm": {"ε1": -20, "ε2": 12}, "interband_ε2": {"0.5 eV": 115, "0.75 eV": 64, "1 eV": 43, "1.25 eV": 35, "1.5 eV": 31, "2 eV": 11, "3 eV": 5.2, "5 eV": 4.3}, "plasmonic_quality_−ε1/ε2_at_633_nm": 1.6, "colour_CIELAB": {"L*": 90, "a*": 0, "b*": 8, "C*": 8}, "sunlight_absorbed_by_an_opaque_piece_percent": 24, "daylight_through_a_10_nm_film_percent": 34, "width_of_hyperbolic_range_eV": 0.0, "absorption_of_a_small_sphere_in_water_um2_per_um3": {"400 to 700 nm": 25, "700 to 1350 nm": 3.0}, "mean_interband_ε2_from_800_to_2500_nm": 52}, "ground_state": {"method": "r²SCAN", "program": "dft", "energy_above_hull_meV_per_atom": 87, "magnetic_order": "none"}, "notes_on_the_results": {"notes": ["The free electrons' plasma energy is 4.97 eV (5.6 along a, 4.3 along b and 4.9 along c). The plasmon is given for light polarised along a, where the crystal conducts best. That polarisation's ε₁ first rises through zero at 6.46 eV, but with an ε₂ of 2.0 that is too damped to count as a plasmon. With such a loss a zero counts only if its width is under a fifth of its energy, and this one's width is 3.15 eV. The lowest zero that is sharp, or has little loss, is the plasmon at 10.64 eV. By axis, the lowest plasmons are: none under 8 eV (a zero at 6.46 eV is too damped) along a, 6.75 eV along b and none under 8 eV (a zero at 6.49 eV is too damped) along c.", "For light polarised along a, the ε₂ of the transitions between bands is already over 1 at 0.3 eV, the lowest energy that is looked at, so no onset is given. A clear window, in which it stays under 1 just above the plasmon, is looked for only where the plasmon lies under 5 eV.", "At 633 nm, by axis, ε is −26 + 12i along a, −16 + 16i along b and −17 + 8.3i along c. Depending on the polarisation, it reflects 85% along a, 74% along b and 82% along c, a contrast of 12 points by the unrounded values.", "The absorption of a small sphere of it in water has no strong, clear peak between 0.5 and 5 eV, but rises to 112 μm² per μm³ by 5 eV. The sphere's plasmon needs ε₁ near −3.5 and a small ε₂.", "From 7.38 eV to 7.85 eV, ε₁ is negative for one polarisation and positive for another, and that is the widest of several such stretches. But to count as hyperbolic it has to be larger in size than ε₂ in both, and no such range is 0.05 eV wide. Within that stretch it comes nearest at 7.65 eV, where ε is 0.31 + 3.2i along a, 0.24 + 2.9i along b and −0.31 + 3.4i along c."]}, "run_times": {"this_property": ["r²SCAN single point with independent-particle optics (8 atoms, 432 k-points, 216-point k-mesh for the optics, 116 bands, k·p interpolation between the k-points): 68 s on 4 vCPUs (AMD EPYC)."]}}